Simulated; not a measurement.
{"step": "SiH2F* → SiHF* + H*", "face": "Ir(111)", "about": "Part of a network of reactions for the thermal atomic layer deposition of Ir on itself. The slab was cut from the crystal at rev-vdW-DF2's lattice (a = 3.859 Å), and is 11.1 Å thick, with its lowest 67% of atoms held. In rev-vdW-DF2's tests of this slab with Cl, CO and an adatom, a finer k-mesh than the energies' moved an energy of adsorption by up to 0.02 eV (1.0%), a wider cell (where the site was the same) by 0.05 eV (2.3%), and more held layers by 0.06 eV (2.9%), where the percentages are of those energies' mean size.", "method": "Plane-wave PAW DFT in our DFT code. rev-vdW-DF2 made the structures and vibrations, from starts that learned potentials proposed, and r²SCAN+rVV10, optB88-vdW and RPBE are single points on those structures. optB88-vdW is close kin to rev-vdW-DF2, so their agreement shows little, and RPBE has no dispersion, so it binds large fragments too weakly. A star marks what is adsorbed. Each fragment is alone in its cell on a clean face, where a film that grows is crowded and rough. Energies are electronic, with no zero-point energy unless they say so. The slab is Ir96, with its lowest 64 atoms held, in a cell of 1.03 nm² by 27.5 Å, with a dipole correction. Its k-mesh is 2×2 shifted for structures and 3×3 shifted for energies, which are extrapolated from a Gaussian smearing of 0.2 eV. Each energy had a search for lower electronic states. rev-vdW-DF2's also tested for a magnet, and the other methods have spin only where it found one. Wavenumbers are with the slab held still, so by the reduced mass the stretch of a bond to one of its atoms is too low, by up to about half where that atom is much the lighter. Reactants and products are each at their lowest found, and apart, from runs that aren't among those timed here. Atoms count as bonded within 1.22 times the sum of their covalent radii plus 0.1 Å, and hollows of different stacking aren't told apart.", "search": "The learned potential PET-MAD began 18 scans and 40 guesses with the bonds half made, and refined the lowest, which it also tried at 24 other places. Another learned potential climbed from 32 copies of the lowest tops. DFT tried 2 of the lowest paths, and a lower one may exist. Moves between sites and conformers are taken to be faster than the step. One calculator jumped between all these structures, which is the likely cause of any warning on its trajectory's energy.", "known_errors": ["Against 15 barriers of small molecules on Ru, Rh, Ir and NiAl, derived from measurements (three are those of functionals that match molecular beams, one of them RPBE), the mean absolute error was 0.41 eV (46% of the mean size) in rev-vdW-DF2, 0.50 (55%) in r²SCAN+rVV10, 0.35 (39%) in optB88-vdW and 0.16 (18%) in RPBE. On average rev-vdW-DF2 put the 7 from the gas 0.56 eV (77%) too low, the 5 splittings on the surface 0.29 eV (31%) too low and the 3 recombinations 0.28 eV (22%) too high. In rev-vdW-DF2, 29 differences between them of over 0.2 eV (0.87 on average) were 58% off, and 86% had the right sign. So rev-vdW-DF2 missed our pass mark (0.2 eV and 25%, with differences under 50% off and 85% right in sign). RPBE met it. Trends between faces are barely tested. No measured case had a halogen, a precursor or a large ligand, or was on Mo or a silicide.", "A random 162 steps were searched again on PET-MAD alone, about three times as hard and from another seed. In rev-vdW-DF2 its top was over 0.1 eV lower (about 14% of a typical barrier) in 24, and that much higher in 11. Only 10 of the lower ones were converged saddles that lead to the products, and those were at most 0.5 eV lower.", "As a test of the program alone, VASP made r²SCAN+rVV10 single points on the same structures for 1099 steps of smaller fragments without spin. Its barriers differed from our DFT code's by a mean 0.004 eV (0.6% of their mean size), and by at most 0.03."], "outcome": "The top is a saddle that was converged on DFT's forces, with a negative curvature along its mode. DFT relaxations from its two sides gave the structures before and after it. Those could stop at 0.05 eV/Å, so either may be a shelf and no true minimum. The saddle's mode hardly changes the reacting Si–H distance, so it's mainly another motion, such as a turn, a slide or an approach to the slab.", "top_above_the_reactants_eV": {"rev-vdW-DF2": 0.01, "r²SCAN+rVV10": 0.01, "optB88-vdW": 0.01, "RPBE": 0.01, "range": "0.00 eV, of values near zero (0.00 eV without RPBE)"}, "reaction_energy_eV": {"rev-vdW-DF2": -1.12, "r²SCAN+rVV10": -1.27, "optB88-vdW": -1.01, "RPBE": -1.02, "range": "0.26 eV, 24% of their mean size (0.26 eV without RPBE)", "signs": "agree"}, "rates": {"about": "By transition-state theory, at kT/h over the highest in free energy of the top and the two sides, with no tunnelling, diffusion or count of equivalent paths. Where two fragments meet, a constant is per site, and is to be multiplied by both coverages. The adsorbate's atoms vibrate harmonically on a rigid slab, with imaginary modes and those under 50 cm⁻¹ raised to that, which understates the entropy of what is loosely bound.", "°C": [200, 300, 400], "forward": {"rev-vdW-DF2_zero_point_change_to_the_top_eV": -0.01, "rev-vdW-DF2_prefactor_over_the_top_at_300_°C_per_s": "1.2e+12", "log10_rate_constant_per_s": {"rev-vdW-DF2": [12.1, 12.1, 12.1], "r²SCAN+rVV10": [12.1, 12.1, 12.1], "optB88-vdW": [12.0, 12.0, 12.0], "RPBE": [12.1, 12.1, 12.1], "range": [0.1, 0.1, 0.1], "range_without_RPBE": [0.1, 0.1, 0.1]}}, "backward": {"rev-vdW-DF2_zero_point_change_to_the_top_eV": 0.02, "rev-vdW-DF2_prefactor_over_the_top_at_300_°C_per_s": "5.9e+12", "log10_rate_constant_per_s": {"rev-vdW-DF2": [0.5, 2.6, 4.1], "r²SCAN+rVV10": [-1.1, 1.3, 3.0], "optB88-vdW": [1.6, 3.6, 4.9], "RPBE": [1.6, 3.5, 4.9], "range": [2.7, 2.3, 1.9], "range_without_RPBE": [2.7, 2.3, 1.9]}}}, "in_rev-vdW-DF2": {"apart": {"SiH2F*": "Si to 1 Ir", "SiHF*": "Si to 2 Ir", "H*": "H to 1 Ir"}, "along_the_path": {"before": {"eV_against_the_top_on_the_structures_mesh": -0.01, "parting_Si2–H3_Å": 1.5, "bonded": "Si to 1 Ir"}, "top": {"eV_against_the_top_on_the_structures_mesh": 0.0, "parting_Si2–H3_Å": 1.5, "bonded": "Si to 1 Ir"}, "after": {"eV_against_the_top_on_the_structures_mesh": -1.12, "parting_Si2–H3_Å": 2.33, "bonded": "Si to 2 Ir; H to 1 Ir"}}, "at_the_top": {"bonds_to_the_slab_Å": {"Si2–Ir(s)": [2.37]}, "own_bonds_Å": {"F1–Si2": 1.62, "Si2–H3": 1.5, "Si2–H4": 1.5}, "bader_charge_e": 0.43, "bader_charges_e": {"F1": -0.86, "Si2": 2.58, "H3": -0.64, "H4": -0.64}, "work_function_eV": {"clean": 5.75, "with_it": 5.93}, "d_band_centre_of_the_bonded_atoms_when_clean_eV": -2.13, "largest_move_of_a_slab_atom_Å": 0.1, "wavenumbers_cm-1": "32i 31 61 162 311 455 697 797 819 901 2063 2116", "structure_Å": "F1 0.00 0.00 3.14; Si2 -0.69 1.30 2.44; H3 -2.14 1.23 2.82; H4 -0.08 2.49 3.10; Ir(s) -0.36 1.30 0.10"}}, "run_times": ["a search for a fragment's poses with the learned potential PET-MAD (100 atoms): 268 s on 16 vCPUs (AMD EPYC).", "a search for a step's saddles with the learned potential PET-MAD (100 atoms): 914 s on 16 vCPUs (AMD EPYC).", "rev-vdW-DF2 search for a saddle and its ends in our DFT code, with the learned potential PET-MAD choosing the steps, 2 runs (100 atoms): 154 to 2,021 s each on 16 vCPUs (AMD EPYC, Intel Xeon).", "rev-vdW-DF2 relaxation of a slab in our DFT code (96 atoms): 58 s on 16 vCPUs (AMD EPYC).", "rev-vdW-DF2 single point on a slab in our DFT code, with a search for lower electronic states, 3 runs (96 to 100 atoms): 30 to 561 s each on 16 vCPUs (AMD EPYC, Intel Xeon).", "r²SCAN+rVV10 single point on a slab in our DFT code, with a search for lower electronic states, 2 runs (96 to 100 atoms): 206 to 270 s each on 16 vCPUs (AMD EPYC).", "optB88-vdW single point on a slab in our DFT code, with a search for lower electronic states, 2 runs (96 to 100 atoms): 52 to 117 s each on 16 vCPUs (AMD EPYC, Intel Xeon).", "RPBE single point on a slab in our DFT code, with a search for lower electronic states, 2 runs (96 to 100 atoms): 39 to 86 s each on 16 vCPUs (AMD EPYC, Intel Xeon).", "searches for saddles and their ends with a learned potential, and not DFT (100 atoms): 8 s on one shared H100.", "rev-vdW-DF2 force constants of an adsorbate by finite differences in our DFT code (100 atoms): 663 s on 16 vCPUs (AMD EPYC)."]}